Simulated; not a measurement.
{"formula": "ScSbSe3", "space_group": "P2_1/m", "property": "point defect", "of": {"defect": "Zr on Sc's site"}, "method": {"name": "HSE06 supercell at one k-point, with the atoms held where r²SCAN+rVV10 left them after a search in PBEsol, and corrected for its size", "program": "VASP 6.6.1, with our DFT code for the band gap and the permittivities, and pydefect 0.10.1 for the correction", "known_error": "Twenty donors' levels were 0.13 eV from measured ones on average, but the eight deeper than 0.1 eV were 0.3 off and the worst 1.2."}, "notes": ["Charges from +1 to −3 were calculated, in a supercell of 50 atoms whose images lie 10.5 Å apart. There, at one mean-value k-point, away from Γ, VASP relaxed 21 defect structures with PBEsol, and then, with r²SCAN+rVV10, the best at each charge that the defect held. A relaxation stops, often at its first step in the second functional, once it is predicted to gain under 4 meV more in the first or 8 meV in the second, and that gain is counted. One that runs out of steps may have up to 50 meV left. The size correction (after Kumagai and Oba) uses a static permittivity of 8 to 26 by axis.", "Only the nearest neighbours are listed, so longer bonds may be left out.", "The remaining notes are on the crystal's structure and ground state.", "Without spin–orbit coupling, a narrow gap in r²SCAN+rVV10 of a compound of Sb, Te, Hg or Tl can be too wide as well as too narrow."], "caution": "Some of these results are doubtful; see the notes after them.", "values": {"host_band_gap_eV": 1.13, "stable_charges": [1, -1, -2], "further_charges_may_be_stable": true, "transition_levels": [{"charges": "+1/-1", "above_valence_band_eV": 0.94, "below_conduction_band_eV": 0.2}, {"charges": "-1/-2", "above_valence_band_eV": 0.96, "below_conduction_band_eV": 0.17}]}, "structure": {"cell": {"a": 7.007, "b": 3.888, "c": 9.657, "beta": 89.94}, "sites": [["Sc", "2e", 0.0688, 0.25, 0.326], ["Sb", "2e", 0.4195, 0.25, 0.7017], ["Se", "2e", 0.0876, 0.25, 0.8323], ["Se", "2e", 0.397, 0.25, 0.1587], ["Se", "2e", 0.7772, 0.25, 0.5095]], "relaxed_in": "r²SCAN+rVV10", "starting_structure": "a calculated one from the Alexandria database"}, "ground_state": {"method": "r²SCAN+rVV10", "program": "our DFT code", "energy_above_hull_meV_per_atom": 27, "magnetic_order": "none"}, "notes_on_the_results": {"notes": ["VASP then ran HSE06 on five of the defect's structures and on the perfect cell, with the atoms held. Those are the states that were stable in r²SCAN or might become so, with any other spin that lay lowest in PBEsol but that neither of the two could hold, and the hybrid hasn't tested any other charge. The valence-band top is the perfect cell's highest level, moved by r²SCAN's step from its k-point to the true top, and the gap of 1.1 eV is HSE06's by our DFT code. These values leave out spin–orbit coupling, which narrows the ground state's gap by 0.04 eV.", "As the Fermi level rises through the gap, the defect's charge goes from +1 to −1, then −2. (+1/−1) lies 0.94 eV above the valence-band top and 0.20 eV below the conduction-band bottom. It takes more than one electron at once, but there the charge 0 lies 0.03 eV higher, so near that a negative U isn't shown. (−1/−2) lies 0.96 eV above the valence-band top and 0.17 eV below the conduction-band bottom.", "Counting from the valence-band top, the study from r²SCAN+rVV10's energies, in the same gap, has (+1/0) at 0.82 eV; (0/−1) at 0.85 eV; (−1/−2) at 0.88 eV.", "At a charge of +1, it has 6 Se at 2.69 to 2.76 Å, where Sc had 6 Se at 2.70 to 2.81 Å. At a charge of −1, it has 6 Se at 2.68 to 2.88 Å, where Sc had 6 Se at 2.70 to 2.81 Å, and lies 0.3 Å off the site. At a charge of −2, with one unpaired electron and 62% of the atoms' spin on one Zr, it has 6 Se at 2.70 to 2.98 Å and 2 Sb at 3.17 Å, where Sc had 6 Se at 2.70 to 2.81 Å, and lies 0.4 Å off the site.", "Where Zr has a partly filled d or f shell, its levels are less sure, since its structures and spins come from semilocal functionals, and a hybrid too can misplace such a shell. That near the conduction-band bottom, and at so high a charge, (−1/−2) may not lie in the gap at all, given the error of the correction for the cell's size."]}, "run_times": {"this_property": ["Our DFT code, r²SCAN single point, 2 runs (10 atoms): 7 s (36 k-points) and 13 s (144 k-points) on 4 vCPUs (AMD EPYC).", "Our DFT code, r²SCAN single point with band energies (10 atoms, 96 k-points, bands at 139 k-points): 12 s on 16 vCPUs (AMD EPYC).", "Our DFT code, r²SCAN single point with band energies, 2 runs (10 atoms): 13 s (72 k-points, bands at 4 k-points) and 18 s (96 k-points, bands at 40 k-points) on 4 vCPUs (AMD EPYC).", "Our DFT code, HSE06 single point with band energies (10 atoms, 72 k-points, bands at 2 k-points): 2.9 min on 16 vCPUs (AMD EPYC).", "Our DFT code, r²SCAN DFPT Γ-point phonons, permittivity and Born charges with their ground state (10 atoms, 96 k-points, further k-points of its own for the field's response): 82 s on 16 vCPUs (AMD EPYC).", "pydefect, finite-size charge corrections, 28 runs: 2 to 3 s each on 4 vCPUs, summing to 67 s.", "Its runs, timed or not, include those on the perfect crystal, and the semilocal search for the defect's structures."]}}